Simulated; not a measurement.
{"formula": "Sc3AlO", "space_group": "Pm-3m", "property": "electron–phonon coupling and superconductivity", "method": {"name": "Harmonic phonons and their coupling to the electrons by linear response in r²SCAN, without spin–orbit coupling, and then the isotropic Eliashberg equations, with an assumed μ* of 0.13, the conventional value (arXiv:cond-mat/9604124), which we take at the phonons' root mean square energy", "program": "dft", "known_error": "In our tests on 39 superconductors it gave 0.3 to 5.5 times the measured transition temperature, and typically 1.3 times, on 20 its λ was typically 1.5 times the value inferred from experiment, and a few metals that hardly superconduct, or don't, got transitions of up to 12 K."}, "notes": ["The mesh of phonons stands for a supercell 13 Å wide. The electrons' smearing of 0.4 eV, with which the phonons were calculated, can hide a weak charge-density wave. For the sums over the Fermi surface, the phonons and their coupling were interpolated onto a much denser mesh.", "Spin fluctuations are left out, and if they are strong here they would lower the transition, or remove it.", "Our own script gets the gap at 0 K, which is Δ and not 2Δ, from the isotropic transition by Mitrović's fit, the coherence length from that gap, and the penetration depth from λ and the plasma energy, as means over directions for a crystal without defects."], "caution": "Some of these results are doubtful; see the notes after them.", "values": {"electron_phonon_coupling_lambda": 0.41, "lambda_by_the_element_that_moves": {"Sc": 0.29, "Al": 0.06, "O": 0.06}, "three_lowest_branches_share_of_lambda_percent": 25, "most_strongly_coupled_share_of_the_zone_that_gives_half_of_lambda_percent": 41, "superconducting_temperature_K": 0.53, "superconducting_temperature_at_other_mu_star_K": {"0.10": 1.2, "0.16": 0.18}, "superconducting_temperature_anisotropic_K": 0.8, "superconducting_temperature_by_mcmillans_formula_K": 0.6, "superconducting_temperature_by_allen_and_dynes_formula_K": 0.61, "superconducting_gap_meV": 0.08, "london_penetration_depth_nm": 63, "coherence_length_nm": 690, "sommerfeld_coefficient_with_phonon_enhancement_mJ_per_K2_per_mol_of_formula_units": 11, "states_of_both_spins_at_fermi_level_per_eV_per_atom": 0.64, "plasma_energy_eV": 3.7, "root_mean_square_fermi_speed_1e6_m_per_s": 0.37, "coupling_weighted_logarithmic_mean_phonon_energy_meV": 25, "coupling_weighted_root_mean_square_phonon_energy_meV": 30, "lambda_times_mean_square_phonon_energy_meV2": 370, "phonon_energy_below_which_half_of_lambda_lies_meV": 26, "highest_phonon_energy_meV": 61}, "structure": {"cell": {"a": 4.371}, "sites": [["Sc", "3c", 0, 0.5, 0.5], ["Al", "1a", 0, 0, 0], ["O", "1b", 0.5, 0.5, 0.5]], "relaxed_in": "r²SCAN", "starting_structure": "a calculated one, made by putting other elements into a structure from the Materials Project or the Crystallography Open Database and relaxing it with the learned potential PET-OMat"}, "ground_state": {"method": "r²SCAN", "program": "dft", "energy_above_hull_meV_per_atom": 0, "magnetic_order": "none"}, "notes_on_the_results": {"notes": ["The anisotropic transition temperature is from equations that let the gap vary over the Fermi surface, and follow the density of states away from the Fermi level. At a quarter of that temperature, the middle 90% of the states at the Fermi level have gaps of 0.038 to 0.146 meV, a spread of 102% of their mean. With a transition under 1 K, that spread is unsure, and isn't among the values.", "With an eighth of the points on the mesh for the Fermi surface, λ comes out within 1%, and the transition within 0.1 K. The full mesh's density of states is within 3% of the converged one. The phonons' own mesh wasn't refined. The phonons were calculated directly at none of the wavevectors that would double the primitive cell, so an instability there could be missed."]}, "run_times": {"this_property": ["r²SCAN single point, 2 runs (5 atoms): 4 s (108 k-points) and 4 s (11×11×11 k-mesh) on 4 vCPUs.", "r²SCAN relaxation (5 atoms, 500 k-points, 2 steps): 7 s on 4 vCPUs (Intel Xeon).", "r²SCAN DFPT electron–phonon coupling with its ground state, Boltzmann resistivity and Eliashberg equations (5 atoms, 9×9×9 k-mesh, 3×3×3 q-mesh, 22×22×22 fine k- and q-mesh): 3.7 min on 16 vCPUs (AMD EPYC).", "Together these used 60 vCPU-minutes."]}}